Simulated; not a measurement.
{"material": "amorphous SiO₂/largely crystalline HfO₂ with an oxide layer of Yb", "family": "dipole layers between amorphous silica and largely crystalline hafnia", "design": {"dopant": "Yb", "codopant": null, "share": 50}, "added_cations_1e14_per_cm2": {"Yb": 7.26}, "method": "Learned potentials made this structure. NEP89 quenched the two films, and PET-MAD relaxed them, and then, with every mass set to 25 u, melted the middle of the stack at 5000 K, held it at 3200 K for 4.5 ps, cooled it to 1400 K in 9 ps and then to 100 K, and relaxed it. r²SCAN in VASP at 420 eV (PAW, Γ point, dipole correction) then relaxed it for up to 12 steps, towards 0.12 eV/Å. Atoms tagged 0 stayed where the potentials put them, and those tagged 2 moved as one body. A threshold shift is the vacuum step of a blank, which is the same stack with a layer of HfO₂, less this stack's. The learned potential is poor for open 4f shells, so it melted Lu in place of Yb, and only the DFT relaxation tells the two apart. There Yb is trivalent, with its 4f electrons held in the core, so their levels are left out of the gap. Our DFT code has no PAW file of Eu, Gd or Yb with 4f in the core, so VASP calculated these cells. The undoped ones are our DFT code's.", "check_against_measurements": "This method missed its check: for six elements, differences between mean shifts were 0.32 V off, where 0.25 was allowed and predicting no change gives 0.44. That supports a large change's direction, and not its size. The other quantities are unchecked. No measured shift was compared for Yb.", "limits": "There is no silicon channel, gate metal or fixed charge, and the layer was put at the interface by hand. The potentials have no explicit long-range electrostatics. PET-MAD's energies favour large dipoles more than r²SCAN's do, so it probably exaggerates differences between layers. The slab's free faces can set its gap. The melt's height is fixed by an assumed volume for each oxide, which the added thickness mostly repeats.", "note": "This is one small glass. Its step scatters from glass to glass by 0.6 to 1.2 V, depending on the layer, so only the mean of many is a prediction. A state's shares are of its weight inside VASP's PAW spheres, and another division would give other shares.", "zero_of_the_shifts": "The blank only adds HfO₂ to HfO₂, which should shift nothing, yet its vacuum step lies 0.26 ± 0.05 V from that of the stack with no layer, for an unknown cause. So the zero of these shifts is unsure by about that much, and those from the blank were mostly more negative than the measured ones.", "threshold_shift_of_all_cells_V": {"mean": -0.272, "standard_error": 0.088, "cells": 127, "mean_from_the_stack_with_no_layer": -0.004}, "r2SCAN": {"vacuum_step_hafnia_less_silica_eV": -1.406, "slab_gap_eV": 4.537, "highest_filled_state_shares": {"O": 0.9, "Si": 0.0, "Hf": 0.05, "Yb": 0.05}, "lowest_empty_state_shares": {"O": 0.15, "Si": 0.0, "Hf": 0.85, "Yb": 0.0}, "threshold_shift_V": 0.036, "largest_force_left_eV_per_angstrom": 0.152, "dopants": {"Yb": {"effective_coordination_number": 5.3, "oxygen_bond_angstrom": 2.21, "share_of_its_oxygens_on_Si": 0.48, "share_of_its_oxygens_on_Hf": 0.52}}, "Si_O_Si_bridges": 42, "oxygens_on_one_Si": 13, "O_O_bonds": 0}, "structure_from_the_learned_potentials": {"cell_angstrom": [10.5, 10.5, 29.0], "elements": "O O Si O O O O Si Si O O Si O O O Si O O Si Si Si O O Si O O O Si O O Si Si O O O O O Si Si O O O Si Si O O Si O O Si O O O O O O O O O Si O Si Si O O O O Si Si O O Si Hf O O O Hf Hf O O O Hf O Hf O Hf Hf O O Hf Hf O O O O Hf O O O O Hf Hf O Hf Hf O O O O O O O O O Hf Hf Hf Hf O O O O O Hf O O Hf O O O O Hf O O O Hf Hf O O O Hf O O O Yb Yb O O Yb O Yb O O O O O O Yb O Yb O Yb O Yb", "tags": "10001011101011000110110111110011001110110101000100010101111001010000100011221212111121222222212221121212211211221112122212211111111212221122122111111111111111111111", "positions_angstrom": [[10.329, 9.856, 11.02], [0.514, 7.755, 8.025], [7.578, 5.099, 6.064], [5.448, 2.96, 7.418], [2.975, 0.018, 11.04], [6.96, 9.418, 5.846], [1.364, 9.039, 15.661], [9.715, 9.002, 12.283], [2.583, 0.53, 9.469], [1.35, 4.02, 5.479], [2.983, 8.357, 13.568], [0.034, 3.964, 6.464], [1.25, 1.336, 9.844], [0.392, 8.438, 13.251], [3.249, 5.728, 5.71], [6.077, 6.374, 8.317], [7.47, 6.648, 5.49], [9.698, 6.312, 9.599], [9.604, 0.66, 10.285], [3.808, 7.034, 6.474], [5.21, 3.089, 10.943], [6.489, 2.252, 10.279], [5.039, 7.69, 5.645], [4.414, 0.403, 11.718], [0.367, 5.912, 11.88], [5.493, 10.372, 10.635], [4.207, 2.04, 11.668], [3.348, 6.741, 13.405], [6.71, 7.757, 7.75], [0.316, 5.029, 7.655], [6.66, 0.644, 9.798], [1.662, 9.164, 14.039], [4.504, 6.445, 7.848], [2.979, 3.756, 7.551], [1.468, 0.293, 13.745], [6.579, 1.729, 13.176], [9.756, 1.937, 11.344], [4.164, 3.02, 8.375], [9.451, 6.23, 11.19], [9.216, 9.277, 15.649], [4.05, 3.232, 5.227], [1.779, 5.857, 9.65], [5.555, 2.891, 5.811], [8.374, 10.273, 14.714], [9.461, 0.794, 8.658], [3.743, 1.508, 8.783], [9.966, 0.881, 7.128], [8.02, 0.219, 10.511], [0.534, 10.145, 6.816], [2.902, 4.169, 5.959], [2.411, 9.718, 8.555], [6.115, 6.345, 9.912], [6.595, 4.036, 5.299], [5.849, 4.077, 12.022], [0.008, 2.388, 6.851], [4.654, 0.027, 13.265], [1.878, 3.831, 11.574], [3.001, 6.279, 11.862], [6.782, 10.01, 14.765], [0.559, 6.25, 8.666], [9.084, 4.483, 5.898], [5.842, 0.712, 14.198], [1.488, 8.949, 7.469], [4.469, 3.839, 9.733], [8.576, 0.774, 6.318], [6.12, 1.372, 5.636], [6.996, 5.216, 7.599], [7.029, 0.372, 6.572], [1.792, 5.4, 11.243], [2.605, 8.134, 6.583], [6.599, 0.377, 8.197], [6.583, 7.89, 6.126], [1.878, 2.009, 18.297], [5.593, 9.071, 19.978], [6.576, 5.607, 23.765], [1.657, 0.359, 21.959], [4.272, 3.845, 19.687], [2.768, 9.106, 22.241], [10.427, 3.665, 14.424], [9.434, 3.858, 21.761], [8.668, 3.609, 17.743], [1.839, 5.77, 18.371], [5.516, 1.624, 15.499], [9.374, 3.811, 19.624], [4.133, 2.109, 23.729], [1.828, 9.153, 18.517], [0.181, 0.356, 23.346], [4.187, 0.36, 21.765], [9.382, 2.109, 23.721], [2.771, 2.109, 22.25], [8.018, 5.606, 22.237], [9.38, 5.612, 23.717], [6.577, 9.102, 23.766], [8.836, 1.278, 15.228], [1.324, 2.107, 23.773], [5.432, 0.354, 23.35], [4.184, 3.856, 21.766], [5.704, 0.04, 17.946], [3.064, 2.05, 20.115], [6.903, 3.855, 21.958], [4.568, 7.273, 19.573], [5.431, 7.354, 23.344], [0.312, 9.183, 19.891], [5.432, 3.855, 23.351], [8.019, 2.106, 22.243], [0.26, 5.458, 19.56], [3.095, 7.417, 18.187], [1.654, 3.857, 21.96], [8.258, 5.611, 19.963], [5.926, 7.469, 17.997], [9.431, 7.356, 21.754], [6.904, 0.356, 21.956], [8.541, 7.595, 17.993], [3.047, 0.336, 18.135], [8.792, 3.968, 15.594], [0.179, 3.857, 23.349], [7.016, 9.114, 18.491], [2.768, 5.609, 22.243], [1.323, 5.61, 23.767], [9.435, 0.361, 21.758], [0.964, 5.354, 16.634], [4.182, 7.354, 21.759], [6.576, 2.103, 23.77], [4.497, 0.354, 19.574], [8.318, 2.112, 20.152], [0.281, 2.291, 19.469], [9.586, 0.438, 19.565], [0.544, 0.263, 17.928], [5.498, 5.372, 19.327], [5.447, 2.295, 19.149], [3.069, 5.656, 20.135], [0.179, 7.356, 23.341], [8.302, 9.095, 20.117], [1.65, 7.357, 21.949], [4.134, 9.105, 23.716], [8.018, 9.106, 22.235], [1.729, 4.188, 15.138], [8.253, 0.316, 18.1], [6.902, 7.356, 21.948], [1.325, 9.104, 23.766], [9.676, 7.387, 19.644], [9.383, 9.108, 23.711], [4.132, 5.61, 23.721], [6.482, 3.989, 16.5], [6.732, 1.887, 17.455], [0.376, 0.6, 15.767], [7.62, 4.028, 14.044], [8.813, 10.024, 13.155], [6.349, 6.143, 11.9], [8.653, 5.857, 15.979], [1.406, 1.862, 11.925], [4.947, 6.435, 13.504], [8.858, 7.677, 11.789], [8.307, 5.166, 11.601], [0.604, 7.523, 18.076], [2.332, 5.976, 14.398], [1.367, 2.392, 16.408], [8.003, 3.03, 12.242], [3.06, 9.166, 20.104], [7.164, 5.696, 17.849], [3.412, 3.437, 14.553], [5.487, 3.623, 14.601], [2.834, 3.901, 18.206], [10.081, 7.406, 16.206]]}, "structure_after_r2SCAN": {"cell_angstrom": [10.5, 10.5, 29.0], "elements": "O O Si O O O O Si Si O O Si O O O Si O O Si Si Si O O Si O O O Si O O Si Si O O O O O Si Si O O O Si Si O O Si O O Si O O O O O O O O O Si O Si Si O O O O Si Si O O Si Hf O O O Hf Hf O O O Hf O Hf O Hf Hf O O Hf Hf O O O O Hf O O O O Hf Hf O Hf Hf O O O O O O O O O Hf Hf Hf Hf O O O O O Hf O O Hf O O O O Hf O O O Hf Hf O O O Hf O O O Yb Yb O O Yb O Yb O O O O O O Yb O Yb O Yb O Yb", "tags": "10001011101011000110110111110011001110110101000100010101111001010000100011221212111121222222212221121212211211221112122212211111111212221122122111111111111111111111", "positions_angstrom": [[10.35, 9.68, 10.799], [0.514, 7.755, 8.025], [7.578, 5.099, 6.064], [5.448, 2.96, 7.418], [3.14, -0.056, 10.988], [6.96, 9.418, 5.846], [1.759, 9.054, 15.375], [9.888, 8.904, 12.144], [2.626, 0.49, 9.503], [1.35, 4.02, 5.479], [3.249, 8.375, 13.278], [0.034, 3.964, 6.464], [1.218, 1.185, 9.922], [0.64, 8.396, 13.08], [3.249, 5.728, 5.71], [6.077, 6.374, 8.317], [7.47, 6.648, 5.49], [9.736, 6.311, 9.601], [9.902, 0.688, 10.23], [3.808, 7.034, 6.474], [5.212, 3.146, 10.928], [6.461, 2.326, 10.166], [5.039, 7.69, 5.645], [4.537, 0.402, 11.697], [0.523, 5.831, 11.828], [5.682, 10.396, 10.667], [4.275, 2.029, 11.634], [3.581, 6.749, 13.274], [6.71, 7.757, 7.75], [0.316, 5.029, 7.655], [6.776, 0.716, 9.781], [1.95, 9.189, 13.745], [4.504, 6.445, 7.848], [2.979, 3.756, 7.551], [1.668, 0.285, 13.522], [6.717, 1.686, 13.022], [9.987, 1.929, 11.363], [4.164, 3.02, 8.375], [9.577, 6.119, 11.182], [9.482, 9.113, 15.4], [4.05, 3.232, 5.227], [1.849, 5.92, 9.577], [5.555, 2.891, 5.811], [8.636, 10.173, 14.532], [9.461, 0.794, 8.658], [3.743, 1.508, 8.783], [9.966, 0.881, 7.128], [8.171, 0.57, 10.565], [0.534, 10.145, 6.816], [2.902, 4.169, 5.959], [2.411, 9.718, 8.555], [6.156, 6.344, 9.904], [6.595, 4.036, 5.299], [5.958, 4.09, 11.982], [0.008, 2.388, 6.851], [4.787, 0.038, 13.258], [2.131, 3.853, 11.404], [3.192, 6.253, 11.76], [7.038, 9.922, 14.536], [0.559, 6.25, 8.666], [9.084, 4.483, 5.898], [6.067, 0.66, 14.103], [1.488, 8.949, 7.469], [4.456, 3.878, 9.717], [8.576, 0.774, 6.318], [6.12, 1.372, 5.636], [6.996, 5.216, 7.599], [7.029, 0.372, 6.572], [1.968, 5.414, 11.132], [2.605, 8.134, 6.583], [6.599, 0.377, 8.197], [6.583, 7.89, 6.126], [2.886, 1.847, 17.728], [6.587, 8.934, 19.398], [7.567, 5.463, 23.167], [2.648, 0.215, 21.361], [5.234, 3.711, 19.108], [3.759, 8.962, 21.643], [11.104, 3.205, 13.939], [10.425, 3.714, 21.163], [9.579, 3.399, 17.208], [2.756, 5.598, 17.855], [5.929, 1.609, 15.41], [10.398, 3.673, 19.043], [5.125, 1.965, 23.132], [2.782, 8.972, 17.92], [1.173, 0.212, 22.749], [5.178, 0.216, 21.167], [10.374, 1.965, 23.123], [3.762, 1.965, 21.652], [9.009, 5.462, 21.64], [10.372, 5.468, 23.119], [7.568, 8.958, 23.168], [9.077, 1.182, 15.082], [2.316, 1.963, 23.176], [6.424, 0.21, 22.752], [5.176, 3.712, 21.168], [6.784, -0.057, 17.448], [4.03, 1.91, 19.537], [7.894, 3.711, 21.361], [5.499, 7.183, 18.983], [6.422, 7.21, 22.746], [1.323, 8.967, 19.33], [6.423, 3.711, 22.753], [9.011, 1.962, 21.645], [1.254, 5.366, 19.144], [4.033, 7.241, 17.588], [2.645, 3.713, 21.362], [9.232, 5.442, 19.384], [6.886, 7.365, 17.443], [10.423, 7.212, 21.156], [7.895, 0.212, 21.358], [9.489, 7.378, 17.48], [4.044, 0.158, 17.566], [9.417, 3.799, 15.1], [1.17, 3.713, 22.751], [8.034, 8.971, 17.922], [3.759, 5.465, 21.646], [2.315, 5.466, 23.17], [10.427, 0.217, 21.161], [1.556, 4.834, 16.469], [5.173, 7.21, 21.162], [7.568, 1.959, 23.172], [5.484, 0.205, 19.0], [9.326, 1.982, 19.569], [1.302, 2.207, 18.912], [10.617, 0.306, 19.068], [1.552, 0.149, 17.538], [6.427, 5.271, 18.793], [6.417, 2.148, 18.703], [4.012, 5.504, 19.554], [1.17, 7.212, 22.743], [9.305, 8.961, 19.537], [2.642, 7.213, 21.351], [5.125, 8.961, 23.118], [9.009, 8.962, 21.638], [2.268, 4.011, 14.822], [9.369, 0.192, 17.566], [7.893, 7.212, 21.35], [2.317, 8.96, 23.168], [10.688, 7.22, 19.09], [10.374, 8.964, 23.113], [5.123, 5.466, 23.123], [7.378, 3.874, 16.13], [7.758, 1.802, 17.054], [0.709, 0.556, 15.612], [8.163, 3.764, 13.654], [9.064, 10.001, 12.98], [6.553, 6.14, 11.843], [9.452, 5.698, 15.373], [1.456, 2.056, 12.11], [5.173, 6.503, 13.417], [8.988, 7.544, 11.842], [8.425, 5.04, 11.436], [1.552, 7.318, 17.472], [2.535, 6.047, 14.319], [2.099, 2.166, 15.926], [8.085, 2.825, 11.8], [4.059, 8.972, 19.495], [8.078, 5.576, 17.409], [4.017, 3.572, 14.255], [6.084, 3.506, 14.394], [3.827, 3.748, 17.613], [10.766, 7.331, 15.687]]}, "run_times": ["melt and quench of 2 cells with the learned potential PET-MAD, 64 runs (164 atoms): 2,050 to 5,884 s each on 4 vCPUs (AMD EPYC, Intel Xeon).", "r²SCAN relaxation in VASP, 128 runs (164 atoms): 921 to 14,231 s each on 16 vCPUs (AMD EPYC, Intel Xeon).", "HSE06 single point in VASP, 4 runs (164 atoms): 1,206 to 1,840 s each on 16 vCPUs (AMD EPYC)."]}